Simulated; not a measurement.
{"formula": "Pt3CuZn4", "space_group": "I4/mmm", "property": "relaxed structure and formation energy", "method": {"name": "r²SCAN", "program": "our DFT code", "known_error": "On alloys and other crystals with few anions or none in our tests, it missed measured formation enthalpies by 0.05 eV per atom and volumes by 1.5% on average. Its competing phases and elements may have used any of our builds. Put on one zero, their energies agreed within 0.13 meV per atom in nine of ten, but about one magnetic run in fifty ended in another state."}, "notes": ["A learned potential took the relaxation's first steps, and DFT finished it. No distortion of lower symmetry was looked for, except any that an order of spins or orbitals brings, so the crystal may be unstable against one.", "The values with spin–orbit coupling rest on a further run, with no atom moved. All the others leave it out. In our tests on six compounds, our DFT code and VASP differed by 0.01 eV per atom on average in the coupling's effect on the formation energy.", "The hull is built from a list of measured and predicted phases of these elements, in the same method. Most of those were relaxed by a learned potential and then loosely by DFT, which in a few left the potential's cell as it was.", "In our tests the cohesive energies of 22 transition metals missed by 0.4 eV per atom on average, and a compound carries its elements' errors in proportion.", "The states at the Fermi level are averaged over about 0.1 eV.", "A label such as Pt1 counts that element's sites, in the structure's order.", "The formation energy is relative to fcc Pt, fcc Cu and hcp Zn.", "Our list of phases has no other structure of this formula, so none was compared."], "values": {"formation_energy_eV_per_atom": -0.511, "energy_above_hull_meV_per_atom": 6, "cohesive_energy_eV_per_atom": 3.86, "band_gap_eV": 0.0, "states_at_fermi_level_per_eV_per_atom": 0.23, "unenhanced_sommerfeld_coefficient_mJ_per_K2_per_mol_of_atoms": 0.55, "density_g_per_cm3": 13.68, "volume_Å3_per_atom": 13.82, "magnetic_order": "none", "formation_energy_with_spin_orbit_eV_per_atom": -0.486, "band_gap_with_spin_orbit_eV": 0.0, "states_at_fermi_level_with_spin_orbit_per_eV_per_atom": 0.24, "dimensions_of_bonding": 3, "is_polar": false, "nearest_neighbours_Å": {"Cu–Zn": 2.64, "Pt–Zn": 2.64}, "neighbours": {"Pt1": "8 Zn at 2.64 Å and 4 Cu at 2.80 Å [cuboctahedron]", "Pt2": "8 Zn (4 at 2.65 and 4 at 2.66 Å) and 4 Pt at 2.80 Å [cuboctahedron]", "Cu": "8 Zn at 2.64 Å and 4 Pt at 2.80 Å [cuboctahedron]", "Zn": "6 Pt (2 at 2.64, 2 at 2.65 and 2 at 2.66 Å), 2 Cu at 2.64 Å and 4 Zn at 2.80 Å [cuboctahedron]"}, "shortest_distances_of_other_pairs_Å": {"Cu–Cu": 3.96}, "lowest_mixture_of_other_formulas": [{"formula": "PtZn", "space_group": "P4/mmm", "share_of_atoms": 0.5, "formation_energy_eV_per_atom": -0.632, "structure_is_from": "the Materials Project"}, {"formula": "PtCuZn2", "space_group": "I4/mmm", "share_of_atoms": 0.5, "formation_energy_eV_per_atom": -0.401, "structure_is_from": "Alexandria"}], "energy_above_that_mixture_meV_per_atom": 6}, "structure": {"cell": {"a": 3.964, "c": 14.067}, "sites": [["Pt", "2a", 0, 0, 0], ["Pt", "4e", 0, 0, 0.2504], ["Cu", "2b", 0, 0, 0.5], ["Zn", "8g", 0, 0.5, 0.1241]], "relaxed_in": "r²SCAN", "before_relaxation": {"source": "a calculated one from the Alexandria database", "space_group": "I4/mmm", "cell": {"a": 4.033, "c": 14.108}, "sites": [["Pt", "2a", 0, 0, 0], ["Pt", "4e", 0, 0, 0.2499], ["Cu", "2b", 0, 0, 0.5], ["Zn", "8g", 0, 0.5, 0.1238]]}}, "notes_on_the_results": {"notes": ["The relaxed crystal is itself among the listed phases, one from Alexandria.", "No lower state came from starting with parallel spins."]}, "run_times": {"relaxation_and_ground_state": ["The learned potential PET-MAD, first guess at the structure, which DFT may not use (8 atoms): 13 s on 4 vCPUs (Intel Xeon).", "Our DFT code, r²SCAN single point, 5 runs (8 atoms): from 5 s (400 k-points, light settings) to 11 s (400 k-points, spin-polarised, light settings) on 4 vCPUs, summing to 40 s.", "Our DFT code, r²SCAN relaxation, 2 runs (8 atoms): 14 s (400 k-points, 6 steps) and 17 s (800 k-points, 5 steps) on 4 vCPUs (Intel Xeon 6975P-C).", "Our DFT code, r²SCAN single point with band energies (8 atoms, 400 k-points, bands at 184 k-points): 16 s on 4 vCPUs (AMD EPYC 9R45).", "Our DFT code, r²SCAN single point with density of states (8 atoms, 243 k-points, 1,944-point k-mesh for the density of states): 21 s on 4 vCPUs (Intel Xeon Platinum 8488C).", "Our DFT code, r²SCAN+SOC single point with density of states (8 atoms, 243 k-points, 1,944-point k-mesh for the density of states): 3 s on one H100 GPU.", "Together these used 8.1 vCPU-minutes and 3 s of an H100."]}}